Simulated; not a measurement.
{"formula": "Sr2PdO3", "space_group": "Immm", "property": "point defect", "of": {"defect": "O vacancy", "site": ["O", "4i", 0, 0, 0.1602]}, "method": {"name": "r²SCAN supercell at one k-point, searched from several starting structures in PBEsol, corrected for its size, and set against HSE06's band edges", "program": "VASP 6.6.1, with our DFT code for the band edges and the permittivity, and pydefect 0.10.1 for the correction", "known_error": "Seven anion vacancies' levels were 0.6 eV from measured ones on average; formation energies were 0.5 eV off for Schottky and Frenkel pairs, nearly all in halides, and a like calculation of neutral oxygen vacancies was 0.8 eV off."}, "caution": "Some of these results are doubtful; see the notes after them.", "structure": {"cell": {"a": 3.533, "b": 4, "c": 12.797}, "sites": [["Sr", "4i", 0, 0, 0.353], ["Pd", "2a", 0, 0, 0], ["O", "2d", 0.5, 0, 0.5], ["O", "4i", 0, 0, 0.1602]], "relaxed_in": "r²SCAN", "starting_structure": "a measured one from the Crystallography Open Database"}, "values": {"stable_charges": null, "transition_levels": null, "formation_energy_with_fermi_level_at_valence_band_top_eV": null, "formation_energy_with_fermi_level_in_mid_gap_eV": null}, "ground_state": {"method": "r²SCAN", "program": "our DFT code", "energy_above_hull_meV_per_atom": 0, "magnetic_order": "none"}, "notes_on_the_results": {"notes": ["By its imaginary polar vibration the perfect crystal would distort at 0 K, and these numbers are for the undistorted form.", "Charges from +2 to 0 were calculated, in a supercell of 54 atoms whose images lie 10.2 Å apart. There, at one mean-value k-point, away from Γ, VASP relaxed eight defect structures with PBEsol, and then, with r²SCAN, the best at each charge that the defect held. A relaxation stops, often at its first step in the second functional, once it is predicted to gain under 4 meV more in the first or 8 meV in the second, and that gain is counted. One that runs out of steps may have up to 50 meV left. The size correction (after Kumagai and Oba) uses a static permittivity taken as 12.8 to 16.7 by axis. In our DFT code's perturbation theory with r²SCAN a polar vibration is imaginary, at 89i cm⁻¹, so the crystal has no static permittivity of its own, and that vibration is taken as real and very soft. Of two sites it is on the one that is lowest at a charge of +2, by 0.02 eV in PBEsol. Its other charges were started only there, and on another site its levels may differ.", "The band edges are HSE06's, by our DFT code, 2.0 eV apart. Aligned by the mean electrostatic potential, HSE06's valence-band top lies 0.96 eV below r²SCAN's, and its conduction-band bottom 0.54 eV above r²SCAN's, whose gap is 0.54 eV with the supercell's settings. Unless it is said below, a deep level stays put while those edges move, so its depth changes by that edge's shift.", "The defect's levels aren't settled, since the perfect crystal itself gains by the distortion that the defect sets off.", "What follows is what came out all the same, and none of it is settled. Started from the distortion around one of the defect's states, the perfect supercell falls by 0.11 eV in PBEsol, and each state's energy may hold a gain of that kind. As the Fermi level rises through the gap, the defect's charge goes from +2 to +1, then 0. (+2/+1) lies 0.54 eV above the valence-band top and 1.50 eV below the conduction-band bottom. (+1/0) lies 1.22 eV above the valence-band top and 0.82 eV below the conduction-band bottom.", "At a charge of +2, its nearest Pd (at first 2.05 Å away) moves about 0.1 Å outwards, and its nearest Sr (at first 2.47 Å away) moves about 0.1 Å outwards. At a charge of +1, with one unpaired electron and 79% of the atoms' spin on one Pd and one O, its nearest Pd (at first 2.05 Å away) moves by under 0.05 Å on average, and its nearest Sr (at first 2.47 Å away) moves about 0.1 Å outwards. At a charge of 0, its nearest Pd (at first 2.05 Å away) moves about 0.45 Å inwards, and its nearest Sr (at first 2.47 Å away) moves by under 0.05 Å on average.", "Formation energy, not settled: 1.99 eV with the Fermi level in mid-gap (0.44 eV at the valence-band top and 2.19 eV at the conduction-band bottom), under the conditions of growth that favour the defect most, with a chemical potential, counted from the element at 0 K, of −1.79 eV for O, in equilibrium with elemental Pd and solid SrO from the Materials Project. Under the conditions that favour it least, it costs 0.69 eV more.", "At a charge of 0 the defect can capture a hole from the valence-band top, which frees 1.22 eV. Its luminescence isn't settled, since its levels aren't, so these numbers are only for information. The atoms then move, by 7.0 amu^½ Å in mass-weighted distance, and give 0.69 eV to phonons, so the emission peaks at 0.53 eV. Of that relaxation, 0.15 eV is the correction for the cell's size, mostly for the ions' polarisation beyond it. The motion and its forces are only those within the cell. By the forces that set off that motion, the phonons' mean energy is 14 meV, and so the Huang–Rhys factor is 48. That makes the band 0.23 eV wide at half its height in the cold, and 0.45 eV at 300 K. The two states' parabolas cross 0.10 eV up, which is the classical barrier to capture without light. Any error in HSE06's gap passes into these energies.", "No run was made at a negative charge, since the search stops where PBEsol shows no level of the defect's own for more electrons, so such a state isn't ruled out.", "The remaining notes are on the crystal's structure and ground state.", "In our tests on compounds of Rh, Ir, Pd, Pt or Au with oxygen or a halogen, so narrow a gap in r²SCAN was typically 45 to 65% narrower than HSE06's, which may itself be too wide."]}, "run_times": {"this_property": ["Our DFT code, r²SCAN single point (6 atoms, 144 k-points): 7 s on 4 vCPUs (AMD EPYC).", "Our DFT code, HSE06 single point with band energies (6 atoms, 243 k-points, bands at 3 k-points): 54 s on 16 vCPUs (AMD EPYC).", "Our DFT code, r²SCAN single point with band energies (6 atoms, 243 k-points, bands at 4 k-points): 7 s on 4 vCPUs (AMD EPYC).", "Our DFT code, r²SCAN DFPT Γ-point phonons, permittivity and Born charges with their ground state (6 atoms, 243 k-points, further k-points of its own for the field's response): 24 s on 16 vCPUs (AMD EPYC).", "pydefect, finite-size charge corrections, 9 runs: 2 to 4 s each on 4 vCPUs, summing to 23 s.", "Its runs, timed or not, include those on the perfect crystal, and any on an element, but not those behind its hull of competing phases."]}}